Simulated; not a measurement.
{"formula": "CdGa4Sb4Se", "space_group": "R3m", "property": "lattice thermal conductivity", "of": {"temperature_K": 300}, "method": {"name": "the phonons' Boltzmann equation with three-phonon, four-phonon and isotope scattering, and wave-like tunnelling between branches, on forces from r²SCAN+rVV10", "program": "The DFT code, phono3py 4.13 and FourPhonon 1.3, with our own scripts for the force constants", "known_error": "In our test of r²SCAN near 300 K on 44 crystals that are bonded in three dimensions, it lay typically 13% above single crystals' measured values and 50% above polycrystals', and one in ten was off by a factor of 2."}, "notes": ["The crystal is taken as perfectly ordered, and any mixing of its elements on one kind of site, as in a solid solution, would usually lower the conductivity, and greatly if their masses differ widely.", "The conductivity is a mean over directions, for the perfect lattice as it is at 0 K, whether or not that survives to this temperature.", "The force constants were fitted to the forces in 142 randomly displaced supercells, with Born charges found by perturbation theory with r²SCAN.", "The strongest bonds set the cubic forces' share, which says little of a loosely held atom.", "The carriers' medians are weighted by the heat that each mode carries, and that of the free path needn't be the product of the other two. These medians follow whichever modes still carry the heat, so more scattering can raise them.", "Branches are counted from the lowest at each wavevector.", "The phonons' mesh has 867 wavevectors, and a listed mode's share of the heat is that of all its equivalent wavevectors together. The modes nearest Γ also stand for the longer waves that the mesh misses, so their shares, and those of the lowest frequencies, depend on the mesh. The four-phonon rates are sampled at random, so the lifetime and share of a mode that is scattered mostly that way can be far off.", "Tunnelling between branches is in the conductivity, and is left out of the shares of the heat and of the medians.", "The grains' walls are taken to scatter every phonon. The values by axis within one grain have the bulk crystal's tunnelling.", "An element's sites are numbered in the order in which the structure lists them.", "Wavevectors q are in the reciprocal axes of the conventional cell.", "The values leave out spin–orbit coupling.", "The remaining notes are on the crystal's structure and ground state.", "The ground state's two gaps alone don't show whether spin–orbit coupling has inverted the bands.", "With spin–orbit coupling a gap in r²SCAN+rVV10 is usually too narrow, unless the bands are inverted, so it needn't be nearer the real one than the gap without."], "caution": "The crystal's structure or ground state is in some doubt; see the notes after the results.", "structure": {"cell": {"a": 4.312, "c": 53.007}, "sites": [["Cd", "3a", 0, 0, 0], ["Ga", "3a", 0, 0, 0.1981], ["Ga", "3a", 0, 0, 0.3986], ["Ga", "3a", 0, 0, 0.5979], ["Ga", "3a", 0, 0, 0.7982], ["Sb", "3a", 0, 0, 0.1481], ["Sb", "3a", 0, 0, 0.5479], ["Sb", "3a", 0, 0, 0.7481], ["Sb", "3a", 0, 0, 0.9478], ["Se", "3a", 0, 0, 0.3526]], "relaxed_in": "r²SCAN+rVV10", "starting_structure": "a calculated one, made by putting other elements into a structure from the Materials Project or the Crystallography Open Database and relaxing it with the learned potential PET-OMat"}, "values": {"conductivity_W_per_m_K": 11, "conductivity_by_axis_W_per_m_K": {"a": 13, "b": 13, "c": 7.5}, "isotopically_pure_conductivity_W_per_m_K": 11, "conductivity_in_100_nm_grains_W_per_m_K": 5.0, "conductivity_by_axis_within_one_100_nm_grain_W_per_m_K": {"a": 6.3, "b": 6.3, "c": 2.5}, "frequency_below_which_heat_is_carried_in_100_nm_grains_cm-1": {"50%": 58, "90%": 108}, "percent_of_heat_by_the_lowest_three_branches_in_100_nm_grains": 25, "lattice_thermal_diffusivity_mm2_per_s": 7.8, "isochoric_heat_capacity_MJ_per_m3_K": 1.39, "heat_carriers": {"median_free_path_nm": 110, "median_speed_km_per_s": 2.0, "median_lifetime_ps": 58, "percent_of_heat_capacity_that_carries_half_the_heat": 1.5}, "frequency_below_which_heat_is_carried_cm-1": {"50%": 40, "90%": 81}, "percent_of_heat_by_frequency_cm-1": {"0 to 20": 15, "20 to 40": 35, "40 to 60": 23, "60 to 80": 17, "80 to 100": 4, "100 to 120": 2, "over 120": 4}, "percent_of_heat_by_branch": {"1": 17, "2": 17, "3": 11, "4": 6, "5": 10, "6": 5, "7 to 30": 35}, "modes_that_carry_the_most_heat": [{"branch": 3, "at": "q = (1/17, 0, 0)", "equivalent_wavevectors": 6, "frequency_cm-1": 22, "speed_km_per_s": 4.1, "lifetime_ps": 200, "percent_of_heat": 5.2}, {"branch": 1, "at": "q = (1/17, 0, 0)", "equivalent_wavevectors": 6, "frequency_cm-1": 10, "speed_km_per_s": 2.1, "lifetime_ps": 560, "percent_of_heat": 3.8}, {"branch": 2, "at": "q = (1/17, 0, 0)", "equivalent_wavevectors": 6, "frequency_cm-1": 12, "speed_km_per_s": 2.3, "lifetime_ps": 440, "percent_of_heat": 3.4}, {"branch": 5, "at": "q = (0, 0, 1)", "equivalent_wavevectors": 2, "frequency_cm-1": 28, "speed_km_per_s": 4.4, "lifetime_ps": 180, "percent_of_heat": 2.7}, {"branch": 5, "at": "q = (0, 1/17, 1)", "equivalent_wavevectors": 6, "frequency_cm-1": 34, "speed_km_per_s": 3.6, "lifetime_ps": 90, "percent_of_heat": 1.9}, {"branch": 1, "at": "q = (1/17, 1/17, 1)", "equivalent_wavevectors": 12, "frequency_cm-1": 23, "speed_km_per_s": 2.1, "lifetime_ps": 160, "percent_of_heat": 1.7}, {"branch": 2, "at": "q = (1/17, 0, 1)", "equivalent_wavevectors": 6, "frequency_cm-1": 19, "speed_km_per_s": 2.1, "lifetime_ps": 230, "percent_of_heat": 1.7}, {"branch": 1, "at": "q = (1/17, 0, 1)", "equivalent_wavevectors": 6, "frequency_cm-1": 19, "speed_km_per_s": 2.3, "lifetime_ps": 200, "percent_of_heat": 1.6}], "heat_capacity_weighted_anharmonic_linewidth_percent_of_frequency": 0.92, "cubic_forces_at_classical_thermal_displacements_percent_of_harmonic": 18, "four_phonon_percent_of_heat_carrying_phonons_scattering": 19, "tunnelling_percent_of_conductivity": 1}, "ground_state": {"method": "r²SCAN+rVV10", "program": "dft", "energy_above_hull_meV_per_atom": 7, "magnetic_order": "none"}, "notes_on_the_results": {"notes": ["The conductivity would be 26% higher without four-phonon scattering, and 1% lower in the relaxation-time approximation.", "Our own correction for the longest sound waves, which phono3py's mesh samples poorly, gives 11% of the conductivity.", "By the fitted force constants, the lowest optical mode at Γ is 29 cm⁻¹, moving the atoms mostly perpendicular to c, with 42% of its kinetic energy on Sb (18% on Sb4 and 13% on Sb2), 26% on Ga (11% on Ga3), 20% on Cd and 12% on Se; and the lowest mode of the waves that double the cell, at q = (0, 0, 3/2), is 17 cm⁻¹, moving the atoms mostly perpendicular to c, with 59% of its kinetic energy on Sb (20% on Sb1 and 16% on Sb2) and 34% on Ga (12% on Ga4). Under 40 cm⁻¹ the fit can be off by tens of cm⁻¹, and can hide a weak instability.", "A separate calculation of its harmonic spectrum, by frozen waves, found no imaginary mode at its own wavevectors.", "The remaining notes are on the crystal's structure and ground state.", "In r²SCAN+rVV10, a gap as narrow as this crystal's is often half the real one, or less."]}, "run_times": {"this_property": ["Drawing of randomly displaced supercells: 2 s on 4 vCPUs (AMD EPYC).", "r²SCAN+rVV10 single point, 146 runs: from 19 s (30 atoms, 36 k-points) to 78 s (50 atoms, 24 k-points) on 16 vCPUs (AMD EPYC), summing to 1.8 h.", "r²SCAN DFPT permittivity and Born charges with their ground state (10 atoms, 169 k-points, 1,352-point k-mesh for the density and further k-points of its own for the field's response): 5.6 min on 16 vCPUs (AMD EPYC).", "phono3py and FourPhonon, phonon Boltzmann transport with three-phonon scattering and randomly sampled four-phonon processes, after a fit of force constants to given forces (10 atoms, 867 three-phonon q-points): 3.0 min on 16 vCPUs (AMD EPYC).", "Together these used 31 vCPU-hours."]}}